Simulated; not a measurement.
{"formula": "Rb2Zn(N3)4", "space_group": "Pca2_1", "property": "elastic stiffness", "method": {"name": "r²SCAN, from the stresses under strains of about 1% with the atoms relaxed, at 0 K", "program": "dft", "known_error": "In our tests of r²SCAN on semiconductors and insulators without moments, the bulk modulus was typically 6% from the measured one (167 crystals), and the shear modulus 4%, mostly too high (57)."}, "notes": ["The constants are the independent ones, in Voigt's notation, with x along a and y in the plane of a and b.", "The first three moduli are a polycrystal's, as Hill's means of Reuss's and Voigt's bounds, and they give the sound speeds and the Debye temperature. The hydrostatic bulk modulus is a single crystal's, in the limit of zero pressure. The minimum conductivity is Cahill's estimate of what vibrations alone would carry in the same solid fully disordered, at high temperature, and isn't the crystal's.", "An elastically stable crystal can still have unstable vibrations.", "The remaining notes are on the crystal's structure and ground state.", "r²SCAN makes azides too stable beside N₂. So an azide can seem stable though the real one would release energy by giving off N₂.", "The gap in r²SCAN is typically 20 to 30% too narrow, by our tests."], "structure": {"cell": {"a": 20.618, "b": 6.642, "c": 7.277}, "sites": [["Rb", "4a", 0.014, 0.1788, 0], ["Rb", "4a", 0.1959, 0.1811, 0.2398], ["Zn", "4a", 0.1294, 0.5581, 0.7659], ["N", "4a", 0.0493, 0.4396, 0.6534], ["N", "4a", 0.0553, 0.2232, 0.3989], ["N", "4a", 0.0533, 0.3304, 0.524], ["N", "4a", 0.0933, 0.8186, 0.2004], ["N", "4a", 0.1047, 0.8574, 0.736], ["N", "4a", 0.1077, 0.6762, 0.1189], ["N", "4a", 0.1227, 0.5275, 0.0371], ["N", "4a", 0.1338, 0.005, 0.7756], ["N", "4a", 0.1596, 0.1547, 0.8148], ["N", "4a", 0.2062, 0.5287, 0.6043], ["N", "4a", 0.2272, 0.6831, 0.5436], ["N", "4a", 0.2514, 0.8291, 0.983]], "relaxed_in": "r²SCAN", "starting_structure": "a calculated one from the Materials Project"}, "values": {"bulk_modulus_GPa": 16.0, "shear_modulus_GPa": 7.6, "young_modulus_GPa": 19.8, "poisson_ratio": 0.29, "elastically_stable": true, "elastic_constants_GPa": {"C11": 26.9, "C12": 12.0, "C13": 9.3, "C22": 30.8, "C23": 15.8, "C33": 18.3, "C44": 10.6, "C55": 7.7, "C66": 9.5}, "density_g_per_cm3": 2.7, "hydrostatic_bulk_modulus_GPa": 15.2, "bulk_modulus_bounds_GPa": [15.2, 16.7], "shear_modulus_bounds_GPa": [7.1, 8.2], "universal_anisotropy_index": 0.81, "bulk_over_shear_modulus": 2.09, "young_moduli_along_x_y_z_GPa": [21.3, 16.4, 9.7], "linear_compressibilities_along_x_y_z_per_TPa": [21.7, 2.95, 41.1], "longitudinal_sound_speed_km_per_s": 3.11, "transverse_sound_speed_km_per_s": 1.68, "mean_sound_speed_km_per_s": 1.88, "debye_temperature_K": 219, "minimum_lattice_thermal_conductivity_W_per_m_K": 0.55}, "ground_state": {"method": "r²SCAN", "program": "dft", "energy_above_hull_meV_per_atom": 173, "magnetic_order": "none"}, "run_times": {"this_property": ["r²SCAN relaxation in a fixed cell for the elastic constants, 7 runs (60 atoms, 18 k-points): from 34 s (4 steps) to 2.5 min (7 steps) on 16 vCPUs (Intel Xeon), summing to 12 min."]}}